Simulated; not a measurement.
{"formula": "BaCuBSe3", "space_group": "C2/m", "property": "point defect", "of": {"defect": "Se vacancy", "site_is_one_of": [["Se", "4i", 0.2742, 0, 0.1712], ["Se", "8j", 0.053, 0.255, 0.3061]]}, "method": {"name": "r²SCAN+rVV10 supercell at one k-point, searched from several starting structures in PBEsol, corrected for its size, and set against HSE06's band edges", "program": "VASP 6.6.1, with our DFT code for the band edges and the permittivity, and pydefect 0.10.1 for the correction", "known_error": "Seven anion vacancies' levels were 0.6 eV from measured ones on average; formation energies were 0.5 eV off for Schottky and Frenkel pairs, nearly all in halides, and a like calculation of neutral oxygen vacancies was 0.8 eV off."}, "notes": ["The remaining notes are on the crystal's structure and ground state.", "r²SCAN+rVV10 puts Cu's and Ag's filled d levels too high, so such a compound's gap is typically 0.6 to 1.1 eV too narrow, and can close."], "caution": "Some of these results are doubtful; see the notes after them.", "values": {"stable_charges": null, "transition_levels": null, "formation_energy_with_fermi_level_at_valence_band_top_eV": null, "formation_energy_with_fermi_level_in_mid_gap_eV": null}, "structure": {"cell": {"a": 11.846, "b": 6.871, "c": 8.012, "beta": 116.93}, "sites": [["Ba", "4i", 0.2052, 0, 0.7241], ["Cu", "4g", 0, 0.1913, 0], ["B", "4i", 0.4546, 0, 0.2543], ["Se", "4i", 0.2742, 0, 0.1712], ["Se", "8j", 0.053, 0.255, 0.3061]], "relaxed_in": "r²SCAN+rVV10", "starting_structure": "a calculated one from the Alexandria database"}, "ground_state": {"method": "r²SCAN+rVV10", "program": "our DFT code", "energy_above_hull_meV_per_atom": 83, "magnetic_order": "none"}, "notes_on_the_results": {"notes": ["Charges from +2 to 0 were calculated, in a supercell of 48 atoms whose images lie 10.6 Å apart. There, at one mean-value k-point, away from Γ, VASP relaxed three defect structures with PBEsol, and then, with r²SCAN+rVV10, the best at each charge that the defect held. A relaxation stops, often at its first step in the second functional, once it is predicted to gain under 4 meV more in the first or 8 meV in the second, and that gain is counted. One that runs out of steps may have up to 50 meV left. The size correction (after Kumagai and Oba) uses a static permittivity of 8.8 to 18.3 by axis.", "The band edges are HSE06's, by our DFT code, 1.6 eV apart. Aligned by the mean electrostatic potential, HSE06's valence-band top lies 0.45 eV below r²SCAN+rVV10's, and its conduction-band bottom 0.20 eV above r²SCAN+rVV10's, whose gap is 0.95 eV with the supercell's settings. Unless it is said below, a deep level stays put while those edges move, so its depth changes by that edge's shift.", "The defect's levels aren't settled, since at a charge of +2 and 0 the whole cell rearranged. Started from the same rearrangement, the perfect supercell falls by 0.45 eV in PBEsol, so at the search's rough settings the crystal itself isn't stable.", "These further numbers aren't settled. States at a charge of +2 and 0 aren't counted, since the whole cell rearranged. If they are counted, then by r²SCAN+rVV10's own states, at +2 and 0, (+2/0) lies 0.66 eV above the valence-band top. A rearranged cell's energy may include the 0.45 eV that the perfect supercell gains too. The formation energy in mid-gap is then 1.86 eV, under the conditions of growth that favour the defect most."]}, "run_times": {"this_property": ["Our DFT code, r²SCAN single point, 2 runs (12 atoms): 11 s (36 k-points) and 36 s (144 k-points) on 4 vCPUs.", "Our DFT code, r²SCAN single point with band energies, 2 runs (12 atoms, 80 k-points): 9 s (bands at 43 k-points) and 18 s (bands at 131 k-points) on 16 vCPUs (AMD EPYC).", "Our DFT code, r²SCAN single point with band energies, 2 runs (12 atoms): 23 s (80 k-points, bands at 11 k-points) and 23 s (60 k-points, bands at 4 k-points) on 4 vCPUs (Intel Xeon).", "Our DFT code, HSE06 single point with band energies (12 atoms, 60 k-points, bands at 3 k-points): 3.1 min on 16 vCPUs (AMD EPYC).", "Our DFT code, r²SCAN DFPT Γ-point phonons, permittivity and Born charges with their ground state (12 atoms, 80 k-points, 336-point k-mesh for the density and further k-points of its own for the field's response): 3.6 min on 16 vCPUs (Intel Xeon).", "pydefect, finite-size charge corrections, 3 runs: 2 s each on 4 vCPUs (AMD EPYC), summing to 6 s.", "Its runs, timed or not, include those on the perfect crystal, and any on an element, but not those behind its hull of competing phases."]}}